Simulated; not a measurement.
{"formula": "MgZr3Rh4", "space_group": "R-3m", "property": "optical response and colour of a metal", "method": {"name": "r²SCAN", "program": "dft", "known_error": "In our tests on 21 metals, its reflectance near 633 nm missed the measured one by 4 percentage points in the median, but by 19 to 28 in copper, TiN and AuAl₂, and in an earlier test by 38 in VN."}, "notes": ["The spectrum is that of independent particles, without local fields or spin–orbit coupling. The free electrons' damping isn't calculated, but taken as 0.1 eV. The transitions between bands are smeared by 0.1 eV, and their lifetimes, which would smooth peaks and dips, are left out.", "A reflectance is a flat surface's at normal incidence, and the colour is that of its mirror reflection in daylight. They and ε are means over polarisations. The film is free-standing and has that mean ε, and the sunlight is AM1.5G. The sphere is far smaller than the wavelength, and a value for a range is a mean over photon energy. The dip is the lowest clear local minimum from 390 to 750 nm, and its place is only rough.", "The lowest plasmon is taken as the first energy at which ε₁ rises through zero with an ε₂ under 2, or under 5 if that zero is sharp. The strongest peak of energy loss can lie far higher. Over 8 eV ε₁ often grazes zero, so the plasmon can be many eV wide, and another zero could have counted. Its energy hasn't been tested against measurement."], "values": {"unscreened_plasma_energy_of_free_electrons_eV": 4.63, "least_unscreened_plasma_energy_over_polarisations_eV": 4.43, "polarisation_of_plasmon_and_onset": "none, as they are those of the mean ε", "lowest_plasmon_eV": 12.82, "interband_onset_eV": null, "reflectance_percent": {"450 nm": 44, "550 nm": 38, "633 nm": 40, "650 nm": 42}, "permittivity_at_633_nm": {"ε1": 2.9, "ε2": 12}, "dip_in_reflectance": {"wavelength_nm": 550, "reflectance_percent": 38}, "interband_ε2": {"0.5 eV": 53, "0.75 eV": 27, "1 eV": 17, "1.25 eV": 16, "1.5 eV": 15, "2 eV": 11, "3 eV": 14, "5 eV": 12}, "colour_CIELAB": {"L*": 69, "a*": 2, "b*": -5, "C*": 6}, "sunlight_absorbed_by_an_opaque_piece_percent": 47, "daylight_through_a_10_nm_film_percent": 36, "width_of_hyperbolic_range_eV": 0.0, "absorption_of_a_small_sphere_in_water_um2_per_um3": {"400 to 700 nm": 13, "700 to 1350 nm": 8.2}, "mean_interband_ε2_from_800_to_2500_nm": 23}, "structure": {"cell": {"a": 4.595, "c": 22.468}, "sites": [["Mg", "3a", 0, 0, 0], ["Zr", "3b", 0, 0, 0.5], ["Zr", "6c", 0, 0, 0.2553], ["Rh", "6c", 0, 0, 0.1287], ["Rh", "6c", 0, 0, 0.3791]], "relaxed_in": "r²SCAN", "starting_structure": "a calculated one from the Alexandria database"}, "ground_state": {"method": "r²SCAN", "program": "dft", "energy_above_hull_meV_per_atom": 37, "magnetic_order": "none"}, "notes_on_the_results": {"notes": ["The free electrons' plasma energy is 4.63 eV (4.7 across c and 4.4 along c). The mean ε₁ first rises through zero at 1.70 eV, but with an ε₂ of 15 that is too damped to count as a plasmon. The lowest zero that is sharp, or has little loss, is the plasmon at 12.82 eV.", "Up to 8 eV, the mean ε₂ of the transitions between bands has a local peak of 22 at 4.1 eV. It is already over 1 at 0.3 eV, the lowest energy that is looked at, so no onset is given. A clear window, in which it stays under 1 just above the plasmon, is looked for only where the plasmon lies under 5 eV.", "At 633 nm, depending on the polarisation, it reflects 39% across c and 44% along c, a contrast of 6 points by the unrounded values.", "Between 0.5 and 5 eV, a small sphere of it in water absorbs with its most prominent peak at 1.90 eV, where its cross-section for each volume is 14 μm² per μm³ and ε is 1.9 + 11i for the polarisation that absorbs most. By 5 eV that cross-section has risen further, to 44. The sphere's plasmon needs ε₁ near −3.5 and a small ε₂.", "From 1.46 eV to 1.76 eV, ε₁ is negative for one polarisation and positive for another, and that is the widest of several such stretches. But to count as hyperbolic it has to be larger in size than ε₂ in both, and no such range is 0.05 eV wide. Within that stretch it comes nearest at 1.60 eV, where ε is −0.68 + 14i across c and 0.79 + 18i along c."]}, "run_times": {"this_property": ["r²SCAN single point with independent-particle optics (8 atoms, 500 k-points, 134 bands, k·p interpolation between the k-points): 59 s on 4 vCPUs (AMD EPYC)."]}}